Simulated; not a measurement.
{"formula": "TlNdP4O12", "space_group": "P2_1/c", "property": "refractive index and optical absorption", "method": {"name": "r²SCAN by independent particles, moved to HSE06's gap, without excitons, local fields, phonons or spin–orbit coupling", "program": "our DFT code", "known_error": "We have no test with 4f electrons held in the core, and in our tests on 54 other crystals with direct gaps over 1.2 eV, it missed the refractive index measured below the gap by 3% on average."}, "notes": ["If p, d or f levels of Tl form a band edge, spin–orbit coupling mixes them, which can brighten a weak or forbidden transition, though not one that parity forbids, and can shrink the spread between polarisations. The 4f electrons of Nd are held in the core, so every transition from or to them is missing, and the real crystal can absorb light below these onsets.", "The onsets share the error of HSE06's gap. In our tests on 56 compounds of Tl, Pb or Bi, HSE06 without spin–orbit coupling missed the measured gap by 0.5 eV on average, and was usually too wide.", "Coordinates of k are in the reciprocal axes of the conventional cell.", "The remaining notes are on the crystal's structure and ground state.", "Nd is calculated as trivalent, with its 4f electrons held in the core, so their moment and levels are left out. Its PAW file is pslibrary's, regenerated with an added f projector that was set by agreement with VASP.", "The gap in r²SCAN is usually too narrow, but the 4f levels that are left out, above all Pr's and Tb's, can really lie inside a wide gap, and make the real one narrower still.", "With spin–orbit coupling a gap in r²SCAN is usually too narrow, so it needn't be nearer the real one than the gap without.", "The ground state's values with spin–orbit coupling are our DFT code's without it, plus the changes that VASP finds in r²SCAN, since our DFT code can't add it with our PAW files that hold 4f electrons in the core."], "caution": "Some of these results are doubtful; see the notes after them.", "values": {"refractive_index_at_long_wavelengths": 1.69, "electronic_permittivity": 2.84, "refractive_index_at_589_nm": 1.7, "birefringence_at_long_wavelengths": 0.006, "birefringence_at_589_nm": 0.007, "abbe_number": 57, "onset_of_direct_absorption_at_1_per_μm_eV": 6.84, "onset_above_band_gap_eV": 0.07, "onset_of_direct_absorption_at_10_per_μm_eV": 6.91, "direct_absorption_at_589_nm_per_μm": 0, "efficiency_of_an_ideal_solar_cell_0.5_μm_thick_by_direct_absorption_percent": 0.0}, "structure": {"cell": {"a": 10.475, "b": 9.081, "c": 12.959, "beta": 125.19}, "sites": [["Tl", "4e", 0.2521, 0.0652, 0.0409], ["Nd", "4e", 0.3156, 0.7271, 0.8159], ["P", "4e", 0.0234, 0.0233, 0.2749], ["P", "4e", 0.1978, 0.6027, 0.0223], ["P", "4e", 0.3181, 0.1736, 0.359], ["P", "4e", 0.3843, 0.0978, 0.7393], ["O", "4e", 0.0395, 0.5421, 0.8973], ["O", "4e", 0.0676, 0.5889, 0.7167], ["O", "4e", 0.1358, 0.5885, 0.3074], ["O", "4e", 0.1495, 0.1546, 0.3333], ["O", "4e", 0.1601, 0.7018, 0.0926], ["O", "4e", 0.2646, 0.0519, 0.5955], ["O", "4e", 0.2727, 0.2069, 0.7513], ["O", "4e", 0.3004, 0.658, 0.9861], ["O", "4e", 0.3675, 0.0357, 0.3295], ["O", "4e", 0.4195, 0.2448, 0.4855], ["O", "4e", 0.4272, 0.5318, 0.3245], ["O", "4e", 0.4863, 0.6845, 0.7467]], "relaxed_in": "r²SCAN", "starting_structure": "a calculated one from the Materials Project"}, "ground_state": {"method": "r²SCAN", "program": "our DFT code", "energy_above_hull_meV_per_atom": 0, "magnetic_order_without_4f_moments": "none"}, "notes_on_the_results": {"notes": ["Every transition is moved up by 0.93 eV, which makes the least direct gap 6.80 eV, as in HSE06. The band gap in HSE06 is 6.77 eV, and without phonons nothing is absorbed between the two.", "The transition across r²SCAN's least direct gap, at the zone-boundary point k = (0, 0.5, 0.5), is forbidden or nearly so: its Kane energy 2|p|²/m is under 0.01 eV. The first transition at that point whose mean Kane energy is 1 eV or more lies 0.14 eV higher.", "Some polarisation reaches 1 per μm at 6.82 eV, and at 6.91 eV all of them do, a spread of 0.09 eV. The first polarisation lies at 27° from c and the last at 54° from c, 81° apart.", "Up to 14 eV, the mean ε₂, smoothed by 0.1 eV, has peaks of 2.5 at 8.7 eV and 3.0 at 12.2 eV.", "Spin–orbit coupling, which is left out, narrows the least direct gap by an estimated 0.37 eV, and may move the onsets by as much.", "The remaining notes are on the crystal's structure and ground state.", "The ground state's band edges weren't searched for again with spin–orbit coupling, so its gap with that may be too wide."]}, "run_times": {"this_property": ["Our DFT code, HSE06 single point with band energies (72 atoms, 6 k-points, bands at 6 k-points): 10 min on 32 vCPUs (AMD EPYC).", "Our DFT code, r²SCAN single point with independent-particle optics (72 atoms, 3×3×3 k-mesh, 481 bands, k·p interpolation between the k-points): 1.9 min on 16 vCPUs (AMD EPYC).", "Our DFT code, r²SCAN single point with independent-particle optics (72 atoms, 3×3×3 k-mesh, 1 k-point for the optics, 167 empty bands): 52 s on 16 vCPUs (AMD EPYC).", "Together these used 6.1 vCPU-hours."]}}